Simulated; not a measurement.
{"formula": "Al", "space_group": "P6_3/mmc", "property": "dilute substitutional solute", "of": {"solute": "Cu"}, "method": {"name": "r²SCAN supercell, relaxed in a fixed cell and corrected for its strain", "program": "dft", "known_error": "In pure non-magnetic metals, plain r²SCAN missed 22 measured heats of solution by 0.13 eV on average and up to 0.5, 32 changes of volume by 0.6 Å³ and up to 3.8, with transition metals' the worst, and 18 bindings with a vacancy by 0.07 eV and up to 0.2, and all three heats at saturation were 0.3 to 0.7 eV too high."}, "notes": ["One atom of Cu took the place of one of Al in a supercell of 48 atoms that repeats every 9.3 Å, and the atoms were relaxed in the fixed cell."], "caution": "The crystal's structure or ground state is in some doubt; see the notes after the results.", "structure": {"cell": {"a": 2.818, "c": 4.658}, "sites": [["Al", "2c", "1/3", "2/3", 0.25]], "relaxed_in": "r²SCAN", "starting_structure": "a calculated one from the Materials Cloud three-dimensional crystals database, as copied in the data set Massive Atomic Diversity"}, "values": {"replaces": "Al", "heat_of_solution_from_its_element_eV": 0.0, "the_same_with_the_replaced_atom_put_in_its_reference_form_eV": -0.04, "heat_of_solution_at_saturation_eV": null, "change_of_volume_Å3_per_solute_atom": -6.1, "strongest_binding_with_a_neighbouring_vacancy_eV": 0.08}, "ground_state": {"method": "r²SCAN", "program": "dft", "energy_above_hull_meV_per_atom": 39, "magnetic_order": "none"}, "notes_on_the_results": {"notes": ["Its heat of solution is 0.00 eV, counted from fcc Cu (space group Fm-3m). At saturation the heat is 0.63 eV, with a chemical potential, counted from the element at 0 K, of −0.63 eV for Cu, in equilibrium with elemental Al and solid CuAl₂ from the Materials Project. The higher the heat at saturation, the less dissolves. The host lies 39 meV per atom above the reference form of its element. The replaced atom is counted as joining the host itself, but the solute's chemical potential at saturation is the one beside that form, so where a compound sets it, that heat is lower than it would be beside the host. The heat at saturation isn't settled for this form of the host, and is only for information.", "Relaxing moves the nearest atoms: 12 Al by 0.04 Å inwards. The Cu stays on the site, and as nearest neighbours has 12 Al at 2.79 Å. By the cell's stress and the host's bulk modulus, each atom of Cu would shrink the crystal by 6.1 Å³, or 38% of a mean atom's volume. The Cu has next to no moment.", "Its binding energy with a vacancy of Al at 2.84 Å is 0.08 eV, so they attract. There the Cu moves 0.05 Å away from the empty site. With other neighbours it is 0.06 eV for Al at 2.82 Å. Each is counted from the solute and the vacancy in cells of their own, with every cell corrected for its strain.", "No site between the atoms was calculated. Each cell was relaxed again after the Cu, or a lone vacancy's neighbour, had been pushed 0.3 Å off its place, so that no symmetry could hold it. That gained no more than 0.02 eV. A lower form may still have been missed. Zero-point motion and the entropy of vibrations are left out.", "The remaining notes are on the crystal's structure and ground state.", "Another structure of this formula, a measured one (COD 9012002) in space group Fm-3m, lies 38 meV per atom below the crystal."]}, "run_times": {"this_property": ["Choice of a supercell: 3 s on 16 vCPUs (AMD EPYC).", "r²SCAN single point, 3 runs (2 atoms, 6,048 k-points): 6 s each on 4 vCPUs (AMD EPYC), summing to 18 s.", "r²SCAN single point, 7 runs: from 18 s (48 atoms, 3×3×3 k-mesh, spin-polarised) to 79 s (47 atoms, 252 k-points) on 16 vCPUs (AMD EPYC), summing to 5.0 min.", "r²SCAN relaxation in a fixed cell, 12 runs (3×3×3 k-mesh): from 11 s (47 atoms, 4 steps) to 64 s (48 atoms, 5 steps) on 16 vCPUs (AMD EPYC), summing to 5.0 min.", "Together these used 2.7 vCPU-hours.", "Its runs, timed or not, include those on the perfect crystal, but not any shared ones behind its elements' energies and its competing phases."]}}